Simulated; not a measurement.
{"formula": "V2Rh3Ir3", "space_group": "Amm2", "property": "orbital make-up of the electronic states", "method": {"name": "r²SCAN, with Löwdin's projections of the states", "program": "our DFT code", "known_error": "In our tests on 61 crystals, our DFT code and VASP agreed within 0.05 eV on a centre and 1 point on a share nine times in ten, but another choice of orbitals often changes a share by 10 to 60% of itself, and typically moves a centre by 0.1 eV, or by 0.3 for an early metal's d and 0.7 for a metal's p."}, "notes": ["Our DFT code projects the states on free atoms' orbitals, made orthogonal by Löwdin's method, and our own script averages over energy, so counts and shares are approximate.", "A shell's centre is the mean energy of the middle 80% of its filled states, over all its element's atoms, and its marks are the means around their 10% and 90% points. Its count includes its share of the bonds, so a formally empty shell has one too.", "Energies are from the Fermi level, and states are counted down to −12 eV, or −17 for V 3d. A shell may have gaps between its marks, so its centre is a mean and needn't be a level. Weight in a distant band can pull a mark far out, and the centre too.", "Densities of states are of both spins, and are converged to about 5%, except beside narrow peaks and in dips. Those at the Fermi level are averaged over about 0.1 eV, so beside a steep edge they take in its tail.", "The rest of the states lies in shells that aren't named, such as most elements' outer s, or in no orbital, as between the atoms. Most metals' empty p shells aren't projected on, so their neighbours' counts and shares take in part of that weight.", "These states are calculated without spin–orbit coupling, which would split Ir 5d."], "structure": {"cell": {"a": 4.304, "b": 5.401, "c": 9.356}, "sites": [["V", "2a", 0, 0, 0], ["V", "2b", 0.5, 0, 0.3335], ["Rh", "2a", 0, 0, 0.4997], ["Rh", "4e", 0.5, 0.2494, 0.0821], ["Ir", "2b", 0.5, 0, 0.8342], ["Ir", "4d", 0, 0.2483, 0.2497]], "relaxed_in": "r²SCAN", "starting_structure": "a calculated one from the Open Quantum Materials Database"}, "values": {"filled_shells": {"V 3d": {"electrons_per_atom": 3.8, "centre_eV": -2.35, "lower_mark_eV": -5.5, "upper_mark_eV": -0.5}, "Rh 4d": {"electrons_per_atom": 8.2, "centre_eV": -3.31, "lower_mark_eV": -5.7, "upper_mark_eV": -1.0}, "Ir 5d": {"electrons_per_atom": 7.8, "centre_eV": -3.75, "lower_mark_eV": -6.1, "upper_mark_eV": -1.1}}, "states_at_the_fermi_level_per_eV_per_atom": 0.45, "mean_states_per_eV_per_atom_in_ranges_from_the_fermi_level": {"−1.5 to 0 eV": 0.98, "−0.3 to 0 eV": 0.5, "0 to 0.3 eV": 0.49, "0 to 1.5 eV": 1.07}, "shares_at_the_fermi_level_percent": {"Rh 4d": 39, "Ir 5d": 30, "V 3d": 20, "the rest": 11}, "states_at_the_fermi_level_per_eV_per_atom_of_its_element": {"V 3d": 0.35, "Rh 4d": 0.46, "Ir 5d": 0.36}}, "ground_state": {"method": "r²SCAN", "program": "our DFT code", "energy_above_hull_meV_per_atom": 0, "magnetic_order": "none"}, "notes_on_the_results": {"notes": ["Within 1.5 eV of the Fermi level the density of states, per eV and atom and averaged over about 0.1 eV, is highest (1.75) at +1.00 eV. Within 1.5 eV of the Fermi level it is lowest (0.45) at the Fermi level."]}, "run_times": {"this_property": ["Our DFT code, r²SCAN single point with density of states (8 atoms, 8×8×8 k-mesh, 2,940-point k-mesh for the density of states): 47 s on 16 vCPUs (AMD EPYC)."]}}